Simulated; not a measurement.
{"material": "amorphous Al₈₇Hf₁₃ oxide", "family": "amorphous high-κ oxides", "design": {"base": "Al", "second": "Hf", "second_percent": 13, "third": null, "third_percent": 0, "fourth": null, "fourth_percent": 0, "nitrogen": 0}, "nominal_atomic_percent": {"Al": 33.92, "Hf": 5.07, "O": 61.01}, "method": "One cell of this glass, which learned potentials quenched from the melt and DFT then relaxed. One cell's values scatter about the glass's. Springs kept the hot anions from pairing. So fast a quench leaves more disorder than a real glass has, and the composition may really crystallise or unmix. VASP then calculated the cells in r²SCAN+rVV10 at one k-point, without spin. A cell counts as relaxed if no force is over 0.15 eV/Å. A learned potential proposes how the ions follow a strain or a field, and directions in which it slides are pinned. That can leave one cell's modulus a fifth too high. The moduli are Voigt's averages, an upper bound. Neighbours are counted within 1.32 times the cation's usual distance to its three nearest anions, and their means are over the cations. The mean bond length averages each kind of bond's median. The formation energy is from the elements' crystals and molecules, whose runs had their own cutoff and k-meshes, with no correction. The electrons' responses are plain r²SCAN's. The spectrum is of independent electrons on a finer mesh, with the empty bands raised by HSE06's shift. Tauc's line is fitted where α is 30,000 to 200,000 per cm, and no gap is given where it ends well below the cells' lowest transitions. The index is at 633 nm, from ε∞ in a finite field, with that spectrum's dispersion.", "check_against_measurements": {"summary": "Against measurements on dense films and bulk glasses of oxides and oxynitrides, this method's mean error, and its root-mean-square error in a change, were: density 1% low and 5% (45 cases); Young's modulus 18% low and 21% (29 cases); index 1% high and 3% (34 cases); dielectric constant κ 3% low and 37% (76 cases); Tauc gap 13% low and 23% (31 cases, and 1 with no value). Over amorphous materials of all sorts, they were 1% high and 2% for 50 bond lengths, and 1% high and 13% for 53 coordination numbers. No formation energy or thermal conductivity was compared.", "properties": {"density": {"bar": "met", "least_change_taken_as_resolved": "12%"}, "Young's modulus": {"bar": "missed, with an error in a change of 21% (23% among films), against a bar of 11% and 64% for predicting no change", "least_change_taken_as_resolved": "26%"}, "refractive index": {"bar": "missed, with an error in a change of 4.1% among films, against a bar of 3.5% and 19% for predicting no change", "least_change_taken_as_resolved": "7%"}, "dielectric constant κ": {"bar": "missed, with an error in a change of 37% (45% among films), against a bar of 15% and 90% for predicting no change", "least_change_taken_as_resolved": "57%"}, "Tauc gap": {"bar": "missed, with an error in a change of 23%, against a bar of 9% and 39% for predicting no change", "least_change_taken_as_resolved": "26%"}, "mean bond length": {"bar": "missed, with an error in a change of 2.7% among films, against a bar of 2% and 22% for predicting no change", "least_change_taken_as_resolved": "4%"}, "mean coordination number": {"bar": "missed, with an error in a change of 13% (15% among films), against a bar of 10% and 69% for predicting no change", "least_change_taken_as_resolved": "17%"}}}, "atoms_in_the_cell": {"Al": 34, "Hf": 5, "O": 61}, "density_g_per_cm3": 4.197, "youngs_modulus_gpa": 155.227, "mean_coordination": 4.872, "mean_bond_length_angstrom": 1.863, "formation_energy_ev_per_atom": -3.28, "static_dielectric_constant": 9.871, "refractive_index": 1.736, "tauc_gap_ev": 5.88, "bulk_modulus_gpa": 128.663, "shear_modulus_gpa": 59.752, "electronic_dielectric_constant": 2.962, "hse06_gap_between_levels_at_gamma_ev": 5.455, "failures": [], "structure_from_the_learned_potential": {"cubic_cell_side_angstrom": 10.339, "positions_angstrom": {"Al": [[1.292, 1.517, 6.477], [2.537, 6.582, 5.678], [2.05, 8.841, 3.416], [4.423, 8.317, 7.609], [7.837, 2.065, 9.633], [9.68, 0.838, 1.654], [9.363, 8.58, 6.105], [3.526, 9.743, 5.237], [9.369, 2.408, 4.271], [4.047, 1.536, 3.864], [6.602, 6.413, 2.179], [0.392, 5.346, 3.354], [5.112, 5.027, 4.383], [3.676, 6.3, 1.978], [4.258, 4.969, 7.604], [6.566, 3.303, 6.376], [2.026, 4.041, 5.124], [1.198, 4.388, 7.994], [0.727, 6.275, 0.635], [8.382, 3.94, 1.346], [1.609, 2.613, 2.693], [6.712, 2.561, 3.472], [7.01, 6.566, 7.696], [4.517, 8.788, 1.644], [5.294, 1.663, 8.196], [0.341, 1.612, 9.302], [9.16, 5.098, 9.247], [7.199, 9.931, 2.997], [6.071, 4.612, 9.993], [8.631, 1.332, 6.763], [3.015, 0.312, 8.069], [1.605, 9.496, 0.671], [9.614, 8.287, 2.58], [7.918, 7.235, 4.322]], "Hf": [[2.68, 3.871, 0.191], [9.078, 5.004, 6.017], [6.299, 9.788, 6.132], [1.482, 7.464, 8.279], [4.584, 1.356, 0.745]], "O": [[5.555, 5.677, 8.662], [2.25, 8.281, 5.056], [5.022, 0.633, 5.003], [6.4, 6.178, 3.972], [9.533, 5.063, 0.666], [2.962, 8.944, 8.511], [4.613, 8.558, 5.839], [3.709, 1.549, 9.178], [0.834, 9.321, 2.289], [2.762, 2.144, 1.419], [3.875, 5.111, 5.73], [1.165, 5.849, 6.706], [5.218, 2.077, 2.604], [6.231, 1.406, 9.754], [3.243, 7.905, 2.55], [6.811, 1.576, 7.053], [8.682, 9.797, 1.996], [9.073, 1.536, 8.512], [7.662, 1.127, 3.839], [0.503, 0.53, 0.329], [5.118, 3.314, 7.474], [1.923, 5.645, 4.266], [3.393, 9.866, 0.751], [6.904, 8.858, 4.383], [8.308, 9.921, 6.551], [2.901, 4.552, 8.616], [1.082, 8.001, 10.265], [0.122, 1.696, 2.965], [8.311, 3.006, 5.726], [8.231, 6.464, 8.881], [4.283, 5.015, 2.886], [5.206, 7.159, 1.339], [2.7, 2.688, 4.126], [3.377, 6.844, 7.37], [2.713, 0.54, 6.262], [6.846, 4.948, 1.25], [0.217, 3.831, 4.592], [0.348, 6.819, 2.279], [5.759, 9.986, 1.879], [7.639, 3.81, 9.532], [4.711, 3.567, 0.187], [10.099, 1.338, 5.681], [1.752, 3.21, 6.664], [1.173, 4.178, 2.098], [8.714, 2.136, 0.823], [8.285, 7.098, 6.194], [9.185, 5.823, 4.187], [2.554, 5.836, 0.726], [0.631, 5.807, 9.213], [9.519, 8.43, 4.355], [8.204, 3.438, 3.036], [5.833, 3.429, 4.739], [9.732, 4.223, 7.769], [6.18, 8.129, 7.644], [7.986, 7.439, 2.447], [1.287, 0.844, 8.115], [7.103, 5.007, 6.634], [0.304, 8.508, 7.242], [4.856, 10.333, 7.66], [1.02, 3.189, 9.54], [3.051, 0.001, 3.602]]}}, "structure_relaxed_by_dft": {"cubic_cell_side_angstrom": 10.33, "positions_angstrom": {"Al": [[1.298, 1.512, 6.467], [2.525, 6.594, 5.666], [2.037, 8.847, 3.404], [4.42, 8.3, 7.602], [7.826, 2.064, 9.624], [9.674, 0.832, 1.653], [9.362, 8.576, 6.096], [3.524, 9.735, 5.221], [9.365, 2.406, 4.269], [4.052, 1.542, 3.857], [6.593, 6.406, 2.174], [0.395, 5.342, 3.345], [5.1, 5.015, 4.376], [3.663, 6.295, 1.983], [4.248, 4.968, 7.598], [6.567, 3.311, 6.377], [2.043, 4.049, 5.127], [1.195, 4.369, 8.002], [0.723, 6.271, 0.633], [8.374, 3.934, 1.354], [1.612, 2.609, 2.696], [6.712, 2.556, 3.481], [7.01, 6.56, 7.695], [4.509, 8.779, 1.63], [5.286, 1.665, 8.192], [0.334, 1.606, 9.287], [9.15, 5.091, 9.246], [7.186, 9.926, 3.003], [6.06, 4.609, 9.986], [8.625, 1.333, 6.753], [3.013, 0.307, 8.066], [1.599, 9.49, 0.653], [9.602, 8.281, 2.569], [7.911, 7.223, 4.314]], "Hf": [[2.676, 3.866, 0.2], [9.095, 5.012, 6.016], [6.293, 9.782, 6.13], [1.482, 7.442, 8.268], [4.58, 1.346, 0.746]], "O": [[5.55, 5.676, 8.655], [2.249, 8.288, 5.041], [5.021, 0.626, 4.989], [6.387, 6.169, 3.966], [9.524, 5.055, 0.675], [2.96, 8.925, 8.504], [4.604, 8.546, 5.831], [3.701, 1.552, 9.172], [0.824, 9.321, 2.272], [2.764, 2.141, 1.425], [3.861, 5.09, 5.722], [1.151, 5.84, 6.698], [5.229, 2.081, 2.599], [6.222, 1.408, 9.752], [3.229, 7.906, 2.538], [6.802, 1.578, 7.042], [8.665, 9.794, 2.004], [9.061, 1.538, 8.503], [7.657, 1.122, 3.863], [0.502, 0.534, 0.326], [5.116, 3.318, 7.47], [1.92, 5.652, 4.263], [3.384, 9.856, 0.74], [6.895, 8.841, 4.38], [8.301, 9.914, 6.54], [2.896, 4.55, 8.615], [1.069, 7.992, 10.246], [0.124, 1.697, 2.962], [8.311, 3.008, 5.73], [8.228, 6.462, 8.881], [4.272, 5.0, 2.877], [5.196, 7.15, 1.34], [2.706, 2.691, 4.127], [3.375, 6.825, 7.355], [2.716, 0.536, 6.257], [6.841, 4.939, 1.252], [0.228, 3.83, 4.592], [0.351, 6.819, 2.276], [5.744, 9.978, 1.887], [7.627, 3.809, 9.523], [4.706, 3.568, 0.191], [10.095, 1.332, 5.674], [1.749, 3.206, 6.662], [1.18, 4.176, 2.098], [8.702, 2.134, 0.828], [8.292, 7.089, 6.187], [9.17, 5.807, 4.173], [2.551, 5.839, 0.721], [0.633, 5.789, 9.207], [9.516, 8.417, 4.348], [8.204, 3.426, 3.042], [5.826, 3.426, 4.741], [9.72, 4.213, 7.771], [6.181, 8.118, 7.624], [7.981, 7.425, 2.44], [1.288, 0.842, 8.106], [7.104, 5.01, 6.635], [0.319, 8.501, 7.224], [4.85, 10.326, 7.652], [1.018, 3.178, 9.536], [3.041, 0.017, 3.59]]}}, "run_times": ["melt and quench on the learned potential PET-MAD-S 1.6, 3 runs (100 atoms): 2,833 to 3,027 s each on 4 vCPUs (Intel Xeon).", "r²SCAN+rVV10 relaxation in VASP, 6 runs (100 atoms): 230 to 399 s each on 16 vCPUs (AMD EPYC, Intel Xeon).", "r²SCAN response to a field in VASP, 4 runs (100 atoms): 511 to 1,479 s each on 16 vCPUs (AMD EPYC, Intel Xeon).", "r²SCAN+rVV10 force constants in VASP, 4 runs (100 atoms): 363 to 513 s each on 16 vCPUs (AMD EPYC, Intel Xeon).", "r²SCAN+rVV10 elastic constants in VASP, 6 runs (100 atoms): 562 to 718 s each on 16 vCPUs (AMD EPYC, Intel Xeon).", "HSE06 levels in VASP, 4 runs (100 atoms): 101 to 160 s each on 16 vCPUs (AMD EPYC, Intel Xeon).", "r²SCAN optical spectrum in VASP, 4 runs (100 atoms): 309 to 583 s each on 16 vCPUs (AMD EPYC, Intel Xeon).", "melt and quench on the learned potential PET-MAD-S 1.6 (with VASP's single points, to correct its pressure), 3 runs (100 atoms): 6,148 to 6,723 s each on 4 vCPUs (AMD EPYC)."]}